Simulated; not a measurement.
{"formula": "Zr3Ti3NiAs2", "space_group": "P-62m", "property": "plasma frequency and Fermi velocity", "method": {"name": "r²SCAN", "program": "The DFT code and BoltzTraP2 26.3.1", "known_error": "In our tests on 28 metals, its plasma frequencies missed the measured ones by 13% in the median and were mostly too high, most of all in the magnets Fe and FeSn, at 1.7 and 2.6 times the measured."}, "notes": ["BoltzTraP2 interpolated the bands from 7047 irreducible k-points. The sums over the Fermi surface are at 300 K, without spin–orbit coupling. The plasma frequency is Drude's, unscreened. All electrons are taken to have one mean free path λ, which isn't calculated. Correlations that make electrons heavier are left out.", "These are the figures of the magnetic order that is given, and can change much with that order."], "caution": "The crystal's structure or ground state is in some doubt; see the notes after the results.", "values": {"plasma_frequency_eV": 1.95, "rms_fermi_velocity_1e5_m_per_s": 1.85, "resistivity_times_mean_free_path_1e-16_ohm_m2": 26.4, "lowest_plasma_frequency_eV": 1.63, "highest_plasma_frequency_eV": 2.48, "resistivity_times_mean_free_path_along_best_axis_1e-16_ohm_m2": 16.3, "resistivity_times_mean_free_path_along_worst_axis_1e-16_ohm_m2": 38.2}, "structure": {"cell": {"a": 7.123, "c": 3.58}, "sites": [["Zr", "3f", 0.4092, 0, 0], ["Ti", "3g", 0.7603, 0, 0.5], ["Ni", "1a", 0, 0, 0], ["As", "2d", "1/3", "2/3", 0.5]], "relaxed_in": "r²SCAN", "starting_structure": "a calculated one from the Open Quantum Materials Database"}, "ground_state": {"method": "r²SCAN", "program": "dft", "energy_above_hull_meV_per_atom": 0, "magnetic_order": "antiferromagnetic", "kind_of_order_is_decided_in_this_method": false}, "notes_on_the_results": {"notes": ["The plasma frequency is 1.63 eV in the ab plane and 2.48 along c, with a root mean square of 1.95. On their own k-mesh, these sums have 0.75 states per eV and atom at the Fermi level.", "The resistivity times λ is 38.2 × 10⁻¹⁶ Ω m² in the ab plane and 16.3 along c, with a harmonic mean of 26.4.", "The remaining notes are on the crystal's structure and ground state.", "The magnetic order is undecided, since the lowest states are too close to rank with confidence. Only some starts reach its moments, and DFT often gives such a metal moments that the real one lacks, so this one's may not be real."]}, "run_times": {"this_property": ["r²SCAN single point with band energies, 33 runs (18 atoms, 7×7×7 k-mesh, spin-polarised): from 54 s (bands at 32 k-points) to 5.9 min (bands at 421 k-points) on 16 vCPUs, summing to 89 min.", "BoltzTraP2, band interpolation and Boltzmann transport, 6 runs (18 atoms, 26 bands): from 4 s (32 irreducible k-points) to 91 s (2,527 irreducible k-points) on 4 vCPUs, summing to 2.1 min.", "BoltzTraP2, band interpolation and Boltzmann transport (18 atoms, 26 bands, 7,047 irreducible k-points): 6.3 min on 32 vCPUs (AMD EPYC).", "Together these used 27 vCPU-hours."]}}